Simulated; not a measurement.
{"formula": "Sc6C2NS3", "space_group": "C2/m", "property": "optical response and colour of a metal", "method": {"name": "r²SCAN", "program": "dft", "known_error": "In our tests on 21 metals, its reflectance near 633 nm missed the measured one by 4 percentage points in the median, but by 19 to 28 in copper, TiN and AuAl₂, and in an earlier test by 38 in VN."}, "notes": ["The spectrum is that of independent particles, without local fields or spin–orbit coupling. The free electrons' damping isn't calculated, but taken as 0.1 eV. The transitions between bands are smeared by 0.1 eV, and their lifetimes, which would smooth peaks and dips, are left out.", "A reflectance is a flat surface's at normal incidence, and the colour is that of its mirror reflection in daylight. They and ε are means over polarisations. The film is free-standing and has that mean ε, and the sunlight is AM1.5G. The sphere is far smaller than the wavelength, and a value for a range is a mean over photon energy. The dip is the lowest clear local minimum from 390 to 750 nm, and its place is only rough.", "The lowest plasmon is taken as the first energy at which ε₁ rises through zero with an ε₂ under 2, or under 5 if that zero is sharp. The strongest peak of energy loss can lie far higher."], "structure": {"cell": {"a": 5.931, "b": 10.272, "c": 6.187, "beta": 108.62}, "sites": [["Sc", "4i", 0.2643, 0, 0.7926], ["Sc", "8j", 0.2356, 0.1667, 0.2071], ["C", "4g", 0, 0.3332, 0], ["N", "2a", 0, 0, 0], ["S", "2d", 0, 0.5, 0.5], ["S", "4h", 0, 0.1667, 0.5]], "relaxed_in": "r²SCAN", "starting_structure": "a calculated one from the Alexandria database"}, "values": {"unscreened_plasma_energy_of_free_electrons_eV": 3.48, "least_unscreened_plasma_energy_over_polarisations_eV": 3.16, "polarisation_of_plasmon_and_onset": "in the direction in which the crystal conducts best", "lowest_plasmon_eV": 1.16, "interband_onset_eV": null, "width_of_clear_window_above_plasmon_eV": 0.59, "reflectance_percent": {"450 nm": 33, "550 nm": 35, "633 nm": 31, "650 nm": 30}, "permittivity_at_633_nm": {"ε1": 12, "ε2": 3.3}, "dip_in_reflectance": {"wavelength_nm": 400, "reflectance_percent": 28}, "interband_ε2": {"0.5 eV": 0.66, "0.75 eV": 0.19, "1 eV": 0.07, "1.25 eV": 0.03, "1.5 eV": 0.03, "2 eV": 3.7, "3 eV": 6.8, "5 eV": 7.5}, "colour_CIELAB": {"L*": 65, "a*": -4, "b*": 2, "C*": 5}, "sunlight_absorbed_by_an_opaque_piece_percent": 65, "daylight_through_a_10_nm_film_percent": 46, "width_of_hyperbolic_range_eV": 0.06, "absorption_of_a_small_sphere_in_water_um2_per_um3": {"400 to 700 nm": 9.5, "700 to 1350 nm": 9.0}, "mean_interband_ε2_from_800_to_2500_nm": 0.13}, "ground_state": {"method": "r²SCAN", "program": "dft", "energy_above_hull_meV_per_atom": 4, "magnetic_order": "none"}, "notes_on_the_results": {"notes": ["The free electrons' plasma energy is 3.48 eV (3.7 at 4° from a, 3.6 along b and 3.2 nearly perpendicular to the ab plane). The plasmon is given for light polarised in the direction in which the crystal conducts best. With the transitions between bands, the lowest plasmon lies at 1.16 eV, where that polarisation's ε₁ rises through zero and ε₂, with the free electrons' part, is 0.89.", "Up to 8 eV, the mean ε₂ of the transitions between bands has local peaks of 8.6 at 2.5 eV and 9.5 at 5.8 eV. For light polarised in the direction in which the crystal conducts best, the ε₂ of the transitions between bands is already over 1 at 0.3 eV, the lowest energy that is looked at, so no onset is given. But it falls under 1 higher up. Counting only energies below 5 eV, it stays there longest from 0.40 eV, and that stretch ends at 1.74 eV. It stays under 1 from the plasmon up to 1.74 eV, which is a clear window of 0.59 eV.", "Between 0.5 and 5 eV, a small sphere of it in water absorbs with its most prominent peak at 1.02 eV, where its cross-section for each volume is 57 μm² per μm³ and ε is −3.4 + 1.3i for the polarisation that absorbs most. The sphere's plasmon needs ε₁ near −3.5 and a small ε₂.", "From 1.05 eV to 1.11 eV the crystal is hyperbolic: ε₁ is negative for one polarisation and positive for another, and in both larger in size than ε₂. The loss matters least at 1.08 eV, where ε is −1.8 + 1.1i along b and 1.5 + 0.83i perpendicular to the ab plane. Its lower end is set by the positive ε₁, and just beyond it ε is 0.76 + 0.93i perpendicular to the ab plane. Its upper end is set by the negative ε₁, and just beyond it ε is −0.88 + 0.97i along b."]}, "run_times": {"this_property": ["r²SCAN single point with independent-particle optics (12 atoms, 360 k-points, 180-point k-mesh for the optics, 136 bands, k·p interpolation between the k-points): 42 s on 16 vCPUs (AMD EPYC)."]}}